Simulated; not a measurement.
{"formula": "Ca2MnO4", "space_group": "I4/mmm", "property": "magnetic ordering temperature, exchange couplings and magnons", "method": {"name": "r²SCAN linear response, with a classical Monte Carlo", "program": "The DFT code and UppASD 6.0.2"}, "notes": ["The spins are turned slightly, with all the electrons free to relax, and the energy is mapped on E = −Σ J e·e over pairs of unit vectors, so a positive J favours parallel spins.", "The response leaves out the U with which the crystal was relaxed.", "The Curie–Weiss temperature is much rougher than an ordering temperature, and can have the wrong sign where couplings compete.", "A coupling's neighbours are the number of such pairs that an atom of its first site has, on average.", "With the same couplings, quantum spins S would have mean-field and Curie–Weiss temperatures (S + 1)/S times as large as these classical ones.", "The remaining notes are on the crystal's structure and ground state.", "A real form can lie above another if it is made at high pressure or temperature. DFT can also misrank two forms, as r²SCAN puts rutile above anatase, and hcp Co above bcc.", "In our tests on oxides, the gap in r²SCAN with a U missed measured ones by 0.5 eV on average, and was about as often too wide as too narrow.", "r²SCAN+U can choose the wrong magnetic order, or give one to a crystal that really has none."], "caution": "Some of these results are doubtful; see the notes after them.", "values": {"neel_temperature_K": 101, "mean_field_temperature_K": 271, "curie_weiss_temperature_K": -336, "model_keeps_the_order": true, "magnon_bandwidth_meV": 46, "fastest_magnon_speed_km_per_s": 18, "mean_spins_with_what_they_induce_μB": {"Mn": 2.95}, "chief_couplings": [{"pair": "Mn–Mn", "distance_Å": 3.69, "neighbours": 4, "spins": "opposed", "J_meV": -19.6}, {"pair": "Mn–Mn", "distance_Å": 5.22, "neighbours": 4, "spins": "parallel", "J_meV": -1.5}, {"pair": "Mn–Mn", "distance_Å": 7.38, "neighbours": 4, "spins": "parallel", "J_meV": -0.6}, {"pair": "Mn–Mn", "distance_Å": 8.31, "neighbours": 16, "spins": "half opposed", "J_meV": -0.01}]}, "measured": ["Measured: Néel temperature 114 K (tetragonal)."], "structure": {"cell": {"a": 3.692, "c": 11.815}, "sites": [["Ca", "4e", 0, 0, 0.3547], ["Mn", "2a", 0, 0, 0], ["O", "4c", 0, 0.5, 0], ["O", "4e", 0, 0, 0.1628]], "relaxed_in": "r²SCAN+U (U = 1.7 eV on Mn)", "starting_structure": "a calculated one from the Materials Project"}, "ground_state": {"method": "r²SCAN+U", "program": "dft", "energy_above_hull_meV_per_atom": 7, "magnetic_order": "antiferromagnetic"}, "notes_on_the_results": {"notes": ["In this calculation it is an insulator.", "All of one atom's couplings add up to: Mn +70.1 meV. In such a sum each counts as positive where it favours this order. The model fades them out between 7 and 14 Å, and each sum is of the faded ones, though the chief couplings are given whole. In the model, parallel spins lie 78 meV per spin above this order, with the structure held.", "This order isn't quite stable in the model, but cooling it in UppASD finds nothing that is lower by a thousandth of its energy.", "In one direction its order has next to no stiffness, since its layers or chains are hardly coupled or since couplings cancel, and a lone layer or chain of such spins never quite orders. So the Monte Carlo's figure is only an estimate: the temperature at which the order spreads across the finite sample that was simulated, or across one of its layers. Whether and where the real crystal orders would depend on its anisotropy and on quantum fluctuations, which are left out.", "The magnons are from linear spin-wave theory without anisotropy. The long waves' speed in the slowest direction couldn't be settled.", "The response is on a k-mesh of 162 points, with a smearing of 0.05 eV.", "For Cr, Mn, Fe and Ni, r²SCAN's couplings are usually too strong (judging by Alaei et al., arXiv:2504.15764). Classical spins order too low, which partly hides that in the temperature.", "The remaining notes are on the crystal's structure and ground state.", "The crystal lies 7 meV per atom above another structure of this formula, one from the Materials Project in space group I4_1/acd."]}, "run_times": {"this_property": ["r²SCAN single point (14 atoms, 96 k-points, spin-polarised, light settings): 8 s on 4 vCPUs (AMD EPYC).", "r²SCAN single point with exchange couplings (14 atoms, 162 k-points, spin-polarised): 2.7 min on 16 vCPUs (Intel Xeon).", "UppASD, classical Heisenberg Monte Carlo temperature scan with the model's ground state and spin waves (2 spins and 134 couplings per cell, supercells of some thousands of spins): 2.5 min on 2 vCPUs (AMD EPYC).", "Together these used 48 vCPU-minutes."]}}